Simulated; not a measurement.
{"formula": "Ba2NiWO6", "space_group": "Fm-3m", "property": "sound speeds, the Debye temperature, and rough estimates of the thermal conductivity", "method": {"name": "Christoffel's equation for sound, starting from the crystal as relaxed in RPBE", "program": "dft", "run_in": "RPBE", "by_quantity": ["Debye temperature, longitudinal speed of sound, transverse speed of sound: RPBE, from the elastic constants"], "in_general": "The elastic constants, from strained cells in the ground state's own method, give the speeds and the Debye temperature. Cahill's model gives the conductivity of a glass, and Slack's formula a rough one for the crystal, with no scattering calculated and the anharmonicity guessed from Poisson's ratio. In our test on 51 measured crystals, with r²SCAN's elastic constants, Slack's was typically off by a factor of 2.6, either way. The ground state's own program gives the stresses. Our own scripts fit the elastic constants to them, and apply the published formulas."}, "structure": {"cell": {"a": 8.221}, "sites": [["Ba", "8c", 0.25, 0.25, 0.25], ["Ni", "4a", 0, 0, 0], ["W", "4b", 0.5, 0.5, 0.5], ["O", "24e", 0.2624, 0, 0]], "relaxed_in": "RPBE", "starting_structure": "a measured one from the Crystallography Open Database"}, "values": {"longitudinal_sound_speed_of_a_polycrystal_in_km/s": 5.06, "shear_sound_speed_of_a_polycrystal_in_km/s": 2.78, "Debye_mean_of_the_sound_speeds_in_km/s": 3.07, "highest_sound_speed_in_any_direction_in_km/s": 5.38, "lowest_sound_speed_in_any_direction_in_km/s": 2.26, "acoustic_impedance_of_a_polycrystal_in_MRayl": 37.1, "Debye_temperature_from_the_elastic_constants_in_K": 381, "least_lattice_thermal_conductivity_at_300_K_by_Cahill's_model_in_W/(m_K)": 0.92, "lattice_thermal_conductivity_at_300_K_by_Slack's_formula_in_W/(m_K)": 6.5}, "notes_on_the_results": {"notes": ["Sound, from the elastic constants by the DFT code's RPBE: in a polycrystal 5.06 km/s lengthwise and 2.78 in shear, from a bulk modulus of 112 GPa, a shear modulus of 56.7 GPa and a density of 7.33 g/cm³. Its acoustic impedance is 37.1 MRayl.", "The three waves' speeds in km/s are 4.70, 3.19 and 3.19 along a. Over all directions they range from 2.26 to 5.38.", "Debye temperature: 381 K, from a mean speed of 3.07 km/s, which is over the single crystal's directions and weights the slowest waves most.", "Cahill's model gives 0.92 W/(m K) at 300 K for the conductivity that its lattice would have as a glass, which is roughly the least that it could have.", "Slack's formula gives 6.5 W/(m K) at 300 K, for 10 atoms in the primitive cell and a Grüneisen parameter of 1.68, which is only guessed from Poisson's ratio, 0.28. No scattering of phonons was calculated."]}, "run_times": {"this_calculation": ["RPBE relaxation in a fixed cell for the elastic constants, 5 runs (20 atoms, 64 k-points, spin-polarised): from 9 s (3 steps) to 19 s (4 steps) on 16 vCPUs (AMD EPYC), summing to 66 s."]}}